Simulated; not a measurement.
{"formula": "Ni5AlP", "space_group": "P4/mmm", "property": "relaxed structure and formation energy", "method": {"name": "r²SCAN", "program": "dft", "known_error": "On alloys and other crystals with few anions or none in our tests, it missed measured formation enthalpies by 0.05 eV per atom and volumes by 1.5% on average. Its competing phases and elements may have used any of our builds. Put on one zero, their energies agreed within 0.13 meV per atom in nine of ten, but about one magnetic run in fifty ended in another state."}, "notes": ["A learned potential took the relaxation's first steps, and DFT finished it. No distortion of lower symmetry was looked for, except any that an order of spins or orbitals brings, so the crystal may be unstable against one.", "The hull is built from a list of measured and predicted phases of these elements, in the same method. Most of those were relaxed by a learned potential and then loosely by DFT, which in a few left the potential's cell as it was.", "In our tests the cohesive energies of 22 transition metals missed by 0.4 eV per atom on average, and a compound carries its elements' errors in proportion.", "The states at the Fermi level are averaged over about 0.1 eV.", "A label such as Ni1 counts that element's sites, in the structure's order.", "The formation energy is relative to ferromagnetic fcc Ni, fcc Al and black P (measured enthalpies usually start from red P or else from white P, which lies higher).", "Our list of phases has no other structure of this formula, so none was compared."], "values": {"formation_energy_eV_per_atom": -0.535, "energy_above_hull_meV_per_atom": 0, "cohesive_energy_eV_per_atom": 4.86, "band_gap_eV": 0.0, "states_at_fermi_level_per_eV_per_atom": 0.15, "unenhanced_sommerfeld_coefficient_mJ_per_K2_per_mol_of_atoms": 0.35, "density_g_per_cm3": 7.45, "volume_Å3_per_atom": 11.2, "magnetic_order": "none", "dimensions_of_bonding": 3, "is_polar": false, "nearest_neighbours_Å": {"Ni–P": 2.21, "Ni–Al": 2.51, "Ni–Ni": 2.51}, "neighbours": {"Ni1": "8 Ni at 2.51 Å and 4 Al at 2.52 Å [cuboctahedron]", "Ni2": "2 P at 2.21 Å (107° apart), 7 Ni (2 at 2.51, 4 at 2.52 and 1 at 2.62 Å) and 2 Al at 2.51 Å", "Al": "12 Ni (8 at 2.51 and 4 at 2.52 Å) [cuboctahedron]", "P": "8 Ni at 2.21 Å [PNi₈ cube]"}, "shortest_distances_of_other_pairs_Å": {"Al–Al": 3.57}, "lowest_mixture_of_other_formulas": [{"formula": "Ni7AlP2", "space_group": "I4/mmm", "share_of_atoms": 0.714, "formation_energy_eV_per_atom": -0.522, "structure_is_from": "Alexandria"}, {"formula": "Ni3Al", "space_group": "Pm-3m", "share_of_atoms": 0.286, "formation_energy_eV_per_atom": -0.424, "structure_is_from": "the Materials Project"}], "energy_above_that_mixture_meV_per_atom": -41}, "structure": {"cell": {"a": 3.568, "c": 6.154}, "sites": [["Ni", "1a", 0, 0, 0], ["Ni", "4i", 0, 0.5, 0.2873], ["Al", "1c", 0.5, 0.5, 0], ["P", "1b", 0, 0, 0.5]], "relaxed_in": "r²SCAN", "before_relaxation": {"source": "a calculated one, made by putting other elements into a structure from the Materials Project or the Crystallography Open Database and relaxing it with the learned potential PET-OMat", "space_group": "P4/mmm", "cell": {"a": 3.595, "c": 6.226}, "sites": [["Ni", "1a", 0, 0, 0], ["Ni", "4i", 0, 0.5, 0.2888], ["Al", "1c", 0.5, 0.5, 0], ["P", "1b", 0, 0, 0.5]]}}, "notes_on_the_results": {"notes": ["The relaxed crystal is itself among the listed phases, one built by analogy with a form of Pt₅AlP.", "No lower state came from starting with parallel spins.", "Its electrons could fill whole bands, but these overlap the next by at least 1.49 eV."]}, "run_times": {"relaxation_and_ground_state": ["The learned potential PET-OMat, first guess at the structure, which DFT may not use (7 atoms): 8 s on 4 vCPUs (AMD EPYC).", "r²SCAN single point, 5 runs (7 atoms): from 3 s (392 k-points, light settings) to 16 s (392 k-points, spin-polarised, light settings) on 4 vCPUs, summing to 46 s.", "r²SCAN relaxation (7 atoms, 486 k-points, 5 steps): 24 s on 4 vCPUs (AMD EPYC 7R43).", "r²SCAN single point with band energies (7 atoms, 576 k-points, bands at 260 k-points): 12 s on 4 vCPUs (Intel Xeon 6975P-C).", "Together these used 6.0 vCPU-minutes."]}}